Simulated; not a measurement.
{"material": "amorphous Zr₀.₆Si₀.₄O₂ on 4H-SiC", "family": "amorphous insulators on GaN and silicon carbide", "design": {"channel": "4H-SiC", "host": "Zr", "guest": "Si", "share": 0.4, "nitrogen": 0}, "what": "one periodic stack of amorphous Zr₀.₆Si₀.₄O₂ and 4H-SiC(0001), with two interfaces", "formula": "Zr20C120H24O78Si133", "method": "Quenched from the melt with the learned potential PET-MAD, and partly relaxed in r²SCAN with the channel's inner planes held. The barriers use this stack's line-up, HSE06 edges for the channel, and dielectric-dependent PBE0 edges for the vibrating glass. The channel is two mirrored halves, whose backs are capped with hydrogen and face each other across a gap.", "check_against_measurements": {"summary": "Barriers for holes were compared with 18 photoemission values from three groups, mostly of simple oxides on GaN. A change of insulator within one group's values was 0.63 eV off, against 1.03 eV for predicting no change, but among the metal oxides alone it was hardly better than predicting no change. Barriers for electrons failed the same check (1.6 eV off, no better than no change), and oxynitrides, the interface's own dipole and the other properties are unchecked.", "properties": {"barrier for holes": {"bar": "missed, with an error in a change of 0.63 eV, where 0.5 was allowed and predicting no change gives 1.03", "least_change_taken_as_resolved": "0.65 eV"}}, "failed": {"barrier for electrons": "an error in a change of 1.63 eV, against a bar of 0.50 and 1.60 for predicting no change"}}, "known_limit": "Against 12 measured cases on GaN and SiC, ten of this method's conduction edges were within about 0.8 eV, as often high as low. MgO's was about 3 eV too low, and that of an oxide of Al and Ti 1.5 eV too high. So a change in the barrier for electrons between insulators was no better than predicting none.", "caveats": ["By our own rule, a cell is partly crystallised if its cations' strongest Bragg peak is over half a perfect crystal's. Glassy ones have 0.15 to 0.4 of it, and some lie between.", "The hybrid's gaps of these glasses can miss those of real films by about 2 eV either way. Silica's is 9.9 eV against a measured 8.9 (Afanas'ev and Stesmans, 2000), and MgO's barriers on GaN are 2.3 eV for holes and 0.1 for electrons, against a measured 1.2 and 2.8 (Supardan and colleagues, 2019)."], "quench_ps": 13.8, "partly_crystallised": false, "strongest_bragg_peak_of_the_cations": 0.232, "barriers_ev": {"electrons": 0.897, "holes": 2.694}, "r2scan_gap_at_one_k_point_ev": 2.953, "largest_force_left_ev_angstrom": 0.035, "structure_from_learned_potential": {"lattice_angstrom": [[9.228, 5.328, 0.0], [-9.228, 5.328, 0.0], [0.0, 0.0, 46.096]], "sites_fractional": [["Si", 0.0052, 0.5094, 0.5952], ["Si", 0.1743, 0.8413, 0.594], ["Si", 0.0011, 0.0023, 0.5947], ["Si", 0.1707, 0.3378, 0.5928], ["Si", 0.3354, 0.6685, 0.5939], ["Si", 0.3345, 0.1707, 0.5946], ["Si", 0.5008, 0.5049, 0.5953], ["Si", 0.6711, 0.8369, 0.5946], ["Si", 0.506, 0.0047, 0.5937], ["Si", 0.6696, 0.3413, 0.5961], ["Si", 0.8371, 0.6724, 0.5942], ["Si", 0.8402, 0.1744, 0.5957], ["C", 0.1709, 0.6729, 0.5807], ["C", 0.3389, 0.0059, 0.5804], ["C", 0.1669, 0.1679, 0.581], ["C", 0.3366, 0.5039, 0.5798], ["C", 0.5039, 0.8361, 0.5814], ["C", 0.5021, 0.338, 0.5818], ["C", 0.6686, 0.6692, 0.5809], ["C", 0.836, 0.0056, 0.5811], ["C", 0.6724, 0.1741, 0.5821], ["C", 0.8361, 0.5047, 0.5816], ["C", 0.005, 0.8378, 0.5808], ["C", 0.0034, 0.3403, 0.5814], ["Si", 0.1671, 0.6675, 0.5399], ["Si", 0.3341, 0.0009, 0.5397], ["Si", 0.1664, 0.1663, 0.5399], ["Si", 0.3341, 0.5008, 0.5395], ["Si", 0.5007, 0.8335, 0.5401], ["Si", 0.5005, 0.3343, 0.5404], ["Si", 0.6666, 0.6667, 0.54], ["Si", 0.8337, 0.0012, 0.5401], ["Si", 0.6679, 0.1684, 0.5404], ["Si", 0.8335, 0.5006, 0.5403], ["Si", 0.0008, 0.834, 0.5399], ["Si", 0.0002, 0.3345, 0.5402], ["C", 0.1667, 0.5, 0.5263], ["C", 0.3333, 0.8333, 0.5263], ["C", 0.1667, 1.0, 0.5263], ["C", 0.3333, 0.3333, 0.5263], ["C", 0.5, 0.6667, 0.5263], ["C", 0.5, 0.1667, 0.5263], ["C", 0.6667, 0.5, 0.5263], ["C", 0.8333, 0.8333, 0.5263], ["C", 0.6667, 1.0, 0.5263], ["C", 0.8333, 0.3333, 0.5263], ["C", 0.0, 0.6667, 0.5263], ["C", 0.0, 0.1667, 0.5263], ["Si", 0.1667, 0.5, 0.4853], ["Si", 0.3333, 0.8333, 0.4853], ["Si", 0.1667, 1.0, 0.4853], ["Si", 0.3333, 0.3333, 0.4853], ["Si", 0.5, 0.6667, 0.4853], ["Si", 0.5, 0.1667, 0.4853], ["Si", 0.6667, 0.5, 0.4853], ["Si", 0.8333, 0.8333, 0.4853], ["Si", 0.6667, 1.0, 0.4853], ["Si", 0.8333, 0.3333, 0.4853], ["Si", 0.0, 0.6667, 0.4853], ["Si", 0.0, 0.1667, 0.4853], ["C", 0.1667, 0.6667, 0.4716], ["C", 0.3333, 0.0, 0.4716], ["C", 0.1667, 0.1667, 0.4716], ["C", 0.3333, 0.5, 0.4716], ["C", 0.5, 0.8333, 0.4716], ["C", 0.5, 0.3333, 0.4716], ["C", 0.6667, 0.6667, 0.4716], ["C", 0.8333, 0.0, 0.4716], ["C", 0.6667, 0.1667, 0.4716], ["C", 0.8333, 0.5, 0.4716], ["C", 0.0, 0.8333, 0.4716], ["C", 0.0, 0.3333, 0.4716], ["Si", 0.1667, 0.6667, 0.4306], ["Si", 0.3333, 0.0, 0.4306], ["Si", 0.1667, 0.1667, 0.4306], ["Si", 0.3333, 0.5, 0.4306], ["Si", 0.5, 0.8333, 0.4306], ["Si", 0.5, 0.3333, 0.4306], ["Si", 0.6667, 0.6667, 0.4306], ["Si", 0.8333, 0.0, 0.4306], ["Si", 0.6667, 0.1667, 0.4306], ["Si", 0.8333, 0.5, 0.4306], ["Si", 0.0, 0.8333, 0.4306], ["Si", 0.0, 0.3333, 0.4306], ["C", 1.0, 0.5, 0.4171], ["C", 0.1667, 0.8333, 0.4171], ["C", 0.0, 0.0, 0.4171], ["C", 0.1667, 0.3333, 0.4171], ["C", 0.3333, 0.6667, 0.4171], ["C", 0.3333, 0.1667, 0.4171], ["C", 0.5, 0.5, 0.4171], ["C", 0.6667, 0.8333, 0.4171], ["C", 0.5, 1.0, 0.4171], ["C", 0.6667, 0.3333, 0.4171], ["C", 0.8333, 0.6667, 0.4171], ["C", 0.8333, 0.1667, 0.4171], ["Si", 1.0, 0.5, 0.376], ["Si", 0.1667, 0.8333, 0.376], ["Si", 0.0, 0.0, 0.376], ["Si", 0.1667, 0.3333, 0.376], ["Si", 0.3333, 0.6667, 0.376], ["Si", 0.3333, 0.1667, 0.376], ["Si", 0.5, 0.5, 0.376], ["Si", 0.6667, 0.8333, 0.376], ["Si", 0.5, 1.0, 0.376], ["Si", 0.6667, 0.3333, 0.376], ["Si", 0.8333, 0.6667, 0.376], ["Si", 0.8333, 0.1667, 0.376], ["C", 0.1667, 0.6667, 0.3623], ["C", 0.3333, 0.0, 0.3623], ["C", 0.1667, 0.1667, 0.3623], ["C", 0.3333, 0.5, 0.3623], ["C", 0.5, 0.8333, 0.3623], ["C", 0.5, 0.3333, 0.3623], ["C", 0.6667, 0.6667, 0.3623], ["C", 0.8333, 0.0, 0.3623], ["C", 0.6667, 0.1667, 0.3623], ["C", 0.8333, 0.5, 0.3623], ["C", 0.0, 0.8333, 0.3623], ["C", 0.0, 0.3333, 0.3623], ["H", 0.1667, 0.6667, 0.3391], ["H", 0.3333, 0.0, 0.3391], ["H", 0.1667, 0.1667, 0.3391], ["H", 0.3333, 0.5, 0.3391], ["H", 0.5, 0.8333, 0.3391], ["H", 0.5, 0.3333, 0.3391], ["H", 0.6667, 0.6667, 0.3391], ["H", 0.8333, 0.0, 0.3391], ["H", 0.6667, 0.1667, 0.3391], ["H", 0.8333, 0.5, 0.3391], ["H", 0.0, 0.8333, 0.3391], ["H", 0.0, 0.3333, 0.3391], ["Si", 0.998, 0.498, 0.0012], ["Si", 0.166, 0.8341, 0.9991], ["Si", 0.9953, 0.9982, 0.9987], ["Si", 0.1626, 0.3318, 0.0004], ["Si", 0.3339, 0.6668, 0.0007], ["Si", 0.3309, 0.1631, 0.9994], ["Si", 0.4982, 0.5005, 0.0013], ["Si", 0.6633, 0.8315, 0.0015], ["Si", 0.4952, 0.9978, 0.9992], ["Si", 0.6647, 0.3333, 0.9997], ["Si", 0.8323, 0.6635, 0.999], ["Si", 0.8321, 0.1659, 0.0014], ["C", 0.1661, 0.6662, 0.013], ["C", 0.3308, 0.9992, 0.0141], ["C", 0.164, 0.1649, 0.0126], ["C", 0.3306, 0.498, 0.0139], ["C", 0.4985, 0.8329, 0.0144], ["C", 0.4967, 0.3328, 0.0135], ["C", 0.6666, 0.6657, 0.0138], ["C", 0.8298, 0.9981, 0.0138], ["C", 0.6646, 0.1656, 0.013], ["C", 0.8324, 0.4995, 0.0138], ["C", 0.9974, 0.832, 0.0126], ["C", 0.998, 0.3319, 0.0151], ["Si", 0.1668, 0.667, 0.0544], ["Si", 0.3328, 1.0, 0.0545], ["Si", 0.1662, 0.1661, 0.0541], ["Si", 0.3327, 0.4994, 0.0549], ["Si", 0.4997, 0.8336, 0.0549], ["Si", 0.4992, 0.333, 0.0545], ["Si", 0.667, 0.6664, 0.0548], ["Si", 0.8327, 0.9996, 0.0548], ["Si", 0.6661, 0.1665, 0.0543], ["Si", 0.8332, 0.5001, 0.0546], ["Si", 0.9996, 0.8332, 0.054], ["Si", 0.9996, 0.3331, 0.0553], ["C", 0.1667, 0.5, 0.0682], ["C", 0.3333, 0.8333, 0.0682], ["C", 0.1667, 1.0, 0.0682], ["C", 0.3333, 0.3333, 0.0682], ["C", 0.5, 0.6667, 0.0682], ["C", 0.5, 0.1667, 0.0682], ["C", 0.6667, 0.5, 0.0682], ["C", 0.8333, 0.8333, 0.0682], ["C", 0.6667, 1.0, 0.0682], ["C", 0.8333, 0.3333, 0.0682], ["C", 0.0, 0.6667, 0.0682], ["C", 0.0, 0.1667, 0.0682], ["Si", 0.1667, 0.5, 0.1092], ["Si", 0.3333, 0.8333, 0.1092], ["Si", 0.1667, 1.0, 0.1092], ["Si", 0.3333, 0.3333, 0.1092], ["Si", 0.5, 0.6667, 0.1092], ["Si", 0.5, 0.1667, 0.1092], ["Si", 0.6667, 0.5, 0.1092], ["Si", 0.8333, 0.8333, 0.1092], ["Si", 0.6667, 1.0, 0.1092], ["Si", 0.8333, 0.3333, 0.1092], ["Si", 0.0, 0.6667, 0.1092], ["Si", 0.0, 0.1667, 0.1092], ["C", 0.1667, 0.6667, 0.1229], ["C", 0.3333, 0.0, 0.1229], ["C", 0.1667, 0.1667, 0.1229], ["C", 0.3333, 0.5, 0.1229], ["C", 0.5, 0.8333, 0.1229], ["C", 0.5, 0.3333, 0.1229], ["C", 0.6667, 0.6667, 0.1229], ["C", 0.8333, 0.0, 0.1229], ["C", 0.6667, 0.1667, 0.1229], ["C", 0.8333, 0.5, 0.1229], ["C", 0.0, 0.8333, 0.1229], ["C", 0.0, 0.3333, 0.1229], ["Si", 0.1667, 0.6667, 0.1639], ["Si", 0.3333, 0.0, 0.1639], ["Si", 0.1667, 0.1667, 0.1639], ["Si", 0.3333, 0.5, 0.1639], ["Si", 0.5, 0.8333, 0.1639], ["Si", 0.5, 0.3333, 0.1639], ["Si", 0.6667, 0.6667, 0.1639], ["Si", 0.8333, 0.0, 0.1639], ["Si", 0.6667, 0.1667, 0.1639], ["Si", 0.8333, 0.5, 0.1639], ["Si", 0.0, 0.8333, 0.1639], ["Si", 0.0, 0.3333, 0.1639], ["C", 1.0, 0.5, 0.1774], ["C", 0.1667, 0.8333, 0.1774], ["C", 0.0, 0.0, 0.1774], ["C", 0.1667, 0.3333, 0.1774], ["C", 0.3333, 0.6667, 0.1774], ["C", 0.3333, 0.1667, 0.1774], ["C", 0.5, 0.5, 0.1774], ["C", 0.6667, 0.8333, 0.1774], ["C", 0.5, 1.0, 0.1774], ["C", 0.6667, 0.3333, 0.1774], ["C", 0.8333, 0.6667, 0.1774], ["C", 0.8333, 0.1667, 0.1774], ["Si", 1.0, 0.5, 0.2185], ["Si", 0.1667, 0.8333, 0.2185], ["Si", 0.0, 0.0, 0.2185], ["Si", 0.1667, 0.3333, 0.2185], ["Si", 0.3333, 0.6667, 0.2185], ["Si", 0.3333, 0.1667, 0.2185], ["Si", 0.5, 0.5, 0.2185], ["Si", 0.6667, 0.8333, 0.2185], ["Si", 0.5, 1.0, 0.2185], ["Si", 0.6667, 0.3333, 0.2185], ["Si", 0.8333, 0.6667, 0.2185], ["Si", 0.8333, 0.1667, 0.2185], ["C", 0.1667, 0.6667, 0.2322], ["C", 0.3333, 0.0, 0.2322], ["C", 0.1667, 0.1667, 0.2322], ["C", 0.3333, 0.5, 0.2322], ["C", 0.5, 0.8333, 0.2322], ["C", 0.5, 0.3333, 0.2322], ["C", 0.6667, 0.6667, 0.2322], ["C", 0.8333, 0.0, 0.2322], ["C", 0.6667, 0.1667, 0.2322], ["C", 0.8333, 0.5, 0.2322], ["C", 0.0, 0.8333, 0.2322], ["C", 0.0, 0.3333, 0.2322], ["H", 0.1667, 0.6667, 0.2554], ["H", 0.3333, 0.0, 0.2554], ["H", 0.1667, 0.1667, 0.2554], ["H", 0.3333, 0.5, 0.2554], ["H", 0.5, 0.8333, 0.2554], ["H", 0.5, 0.3333, 0.2554], ["H", 0.6667, 0.6667, 0.2554], ["H", 0.8333, 0.0, 0.2554], ["H", 0.6667, 0.1667, 0.2554], ["H", 0.8333, 0.5, 0.2554], ["H", 0.0, 0.8333, 0.2554], ["H", 0.0, 0.3333, 0.2554], ["O", 0.5474, 0.9105, 0.8578], ["O", 0.5277, 0.6007, 0.8614], ["Si", 0.7311, 0.129, 0.7954], ["Zr", 0.6661, 0.3847, 0.7624], ["O", 0.3157, 0.8897, 0.6858], ["Si", 0.0104, 0.9081, 0.7956], ["O", 0.1413, 0.3363, 0.9648], ["O", 0.188, 0.9448, 0.9012], ["O", 0.2214, 0.6603, 0.7314], ["O", 0.3124, 0.6775, 0.8414], ["O", 0.2603, 0.2373, 0.7395], ["Zr", 0.3691, 0.8817, 0.7272], ["O", 0.6572, 0.2612, 0.732], ["O", 0.6705, 0.3566, 0.6315], ["O", 0.8246, 0.3404, 0.6744], ["O", 0.8573, 0.1789, 0.9652], ["O", 0.1824, 0.3423, 0.628], ["O", 0.3286, 0.1614, 0.6299], ["O", 0.4801, 0.9868, 0.9648], ["Zr", 0.6817, 0.844, 0.7679], ["O", 0.3545, 0.9983, 0.8284], ["O", 0.4879, 0.1548, 0.9163], ["O", 0.9942, 0.4759, 0.9657], ["O", 0.0312, 0.7677, 0.7898], ["O", 0.8154, 0.7875, 0.9182], ["Si", 0.8354, 0.836, 0.6435], ["O", 0.3458, 0.236, 0.8452], ["Si", 0.9641, 0.6071, 0.7765], ["Zr", 0.6863, 0.6804, 0.8307], ["Zr", 0.9915, 0.8776, 0.8879], ["O", 0.0074, 0.6968, 0.6907], ["O", 0.8702, 0.7791, 0.8532], ["O", 0.8313, 0.8219, 0.6778], ["Si", 0.3677, 0.411, 0.7373], ["O", 0.9737, 0.9975, 0.9641], ["O", 0.3131, 0.0144, 0.7445], ["O", 0.9739, 0.0448, 0.8999], ["Zr", 0.1264, 0.6882, 0.6599], ["Zr", 0.7755, 0.3662, 0.8344], ["O", 0.9576, 0.6634, 0.9117], ["O", 0.0553, 0.3131, 0.6762], ["O", 0.3372, 0.163, 0.9638], ["Zr", 0.4167, 0.7105, 0.8807], ["O", 0.6949, 0.4927, 0.6849], ["Si", 0.6819, 0.3556, 0.6669], ["Si", 0.8108, 0.6378, 0.9286], ["O", 0.5134, 0.6825, 0.9173], ["O", 0.0877, 0.5592, 0.7793], ["Zr", 0.3206, 0.9601, 0.9339], ["O", 0.28, 0.4842, 0.756], ["Si", 0.2911, 0.1056, 0.8226], ["Zr", 0.5022, 0.3882, 0.8689], ["O", 0.3415, 0.4494, 0.7041], ["O", 0.3272, 0.6558, 0.6294], ["Zr", 0.0195, 0.5186, 0.8976], ["Zr", 0.3897, 0.0475, 0.6543], ["Si", 0.2436, 0.6151, 0.7643], ["O", 0.5737, 0.6853, 0.795], ["Zr", 0.4164, 0.8542, 0.8205], ["O", 0.7201, 0.0585, 0.9117], ["Si", 0.8861, 0.2307, 0.6651], ["O", 0.6768, 0.4941, 0.915], ["O", 0.7981, 0.0954, 0.687], ["O", 0.3364, 0.1748, 0.7896], ["O", 0.5095, 0.0062, 0.6292], ["O", 0.8305, 0.4908, 0.7958], ["O", 0.8253, 0.6495, 0.9637], ["O", 0.6482, 0.8137, 0.9651], ["O", 0.9715, 0.3359, 0.9186], ["O", 0.077, 0.0059, 0.7665], ["O", 0.5232, 0.4488, 0.7495], ["Si", 0.4989, 0.6693, 0.9508], ["O", 0.6562, 0.3412, 0.9653], ["O", 0.486, 0.5094, 0.6309], ["O", 0.957, 0.3327, 0.7317], ["O", 0.8672, 0.5748, 0.7465], ["O", 0.8543, 0.1851, 0.6313], ["O", 0.113, 0.0027, 0.8227], ["O", 0.1706, 0.8366, 0.9643], ["O", 0.5732, 0.9373, 0.7335], ["O", 0.6177, 0.9595, 0.8014], ["O", 0.537, 0.2086, 0.6775], ["O", 0.6229, 0.2625, 0.8654], ["O", 0.646, 0.2222, 0.7904], ["O", 0.8426, 0.863, 0.7985], ["Zr", 0.1358, 0.4427, 0.7111], ["Zr", 0.7625, 0.154, 0.7256], ["O", 0.6926, 0.8361, 0.6301], ["O", 0.8413, 0.6953, 0.6297], ["O", 0.0128, 0.5329, 0.6304], ["O", 0.8053, 0.0996, 0.7666], ["O", 0.2208, 0.5972, 0.898], ["Zr", 0.8377, 0.9863, 0.9314], ["Si", 0.9954, 0.3336, 0.9524], ["Si", 0.2475, 0.1068, 0.7594], ["O", 0.4991, 0.5202, 0.9646], ["O", 0.9438, 0.4812, 0.8583], ["O", 0.2239, 0.591, 0.6787], ["O", 0.6555, 0.4817, 0.8331], ["O", 0.9791, 0.9804, 0.6303], ["Zr", 0.4981, 0.3245, 0.937], ["O", 0.4112, 0.8818, 0.9055], ["O", 0.7499, 0.7672, 0.7371], ["O", 0.3944, 0.3551, 0.9045], ["Zr", 0.5786, 0.0675, 0.8881], ["Zr", 0.3171, 0.4903, 0.6535], ["Zr", 0.8221, 0.6763, 0.706], ["O", 0.1929, 0.8547, 0.6302], ["O", 0.366, 0.7686, 0.7765], ["O", 0.8296, 0.2142, 0.8229], ["O", 0.3577, 0.6654, 0.9654]]}, "structure_after_r2scan": {"lattice_angstrom": [[9.228, 5.328, 0.0], [-9.228, 5.328, 0.0], [0.0, 0.0, 46.096]], "sites_fractional": [["Si", 0.0031, 0.5062, 0.5947], ["Si", 0.1726, 0.8382, 0.5939], ["Si", 0.9995, 0.9995, 0.5947], ["Si", 0.1702, 0.3361, 0.5934], ["Si", 0.3349, 0.6674, 0.5941], ["Si", 0.334, 0.1679, 0.5946], ["Si", 0.502, 0.5033, 0.5944], ["Si", 0.6704, 0.8348, 0.5943], ["Si", 0.5048, 0.003, 0.5935], ["Si", 0.6689, 0.3384, 0.5955], ["Si", 0.836, 0.6698, 0.5937], ["Si", 0.8377, 0.1702, 0.5951], ["C", 0.1701, 0.6705, 0.5807], ["C", 0.3375, 0.0034, 0.5803], ["C", 0.1663, 0.1665, 0.5814], ["C", 0.3359, 0.5024, 0.5799], ["C", 0.5032, 0.8345, 0.5815], ["C", 0.5014, 0.3355, 0.5816], ["C", 0.6685, 0.668, 0.5804], ["C", 0.8352, 0.0033, 0.5809], ["C", 0.6713, 0.1718, 0.5817], ["C", 0.8348, 0.5025, 0.5813], ["C", 0.0043, 0.8359, 0.5807], ["C", 0.0025, 0.3374, 0.5815], ["Si", 0.1672, 0.6672, 0.5399], ["Si", 0.3338, 0.0005, 0.5397], ["Si", 0.1662, 0.166, 0.5401], ["Si", 0.3338, 0.5005, 0.5396], ["Si", 0.5006, 0.8331, 0.5401], ["Si", 0.5003, 0.3337, 0.5403], ["Si", 0.6666, 0.6665, 0.5398], ["Si", 0.8336, 0.0006, 0.54], ["Si", 0.6677, 0.1679, 0.5403], ["Si", 0.8333, 0.5003, 0.5401], ["Si", 0.0009, 0.8338, 0.5399], ["Si", 0.0002, 0.3341, 0.5402], ["C", 0.1667, 0.5, 0.5263], ["C", 0.3333, 0.8333, 0.5263], ["C", 0.1667, 1.0, 0.5263], ["C", 0.3333, 0.3333, 0.5263], ["C", 0.5, 0.6667, 0.5263], ["C", 0.5, 0.1667, 0.5263], ["C", 0.6667, 0.5, 0.5263], ["C", 0.8333, 0.8333, 0.5263], ["C", 0.6667, 1.0, 0.5263], ["C", 0.8333, 0.3333, 0.5263], ["C", 0.0, 0.6667, 0.5263], ["C", 0.0, 0.1667, 0.5263], ["Si", 0.1667, 0.5, 0.4853], ["Si", 0.3333, 0.8333, 0.4853], ["Si", 0.1667, 1.0, 0.4853], ["Si", 0.3333, 0.3333, 0.4853], ["Si", 0.5, 0.6667, 0.4853], ["Si", 0.5, 0.1667, 0.4853], ["Si", 0.6667, 0.5, 0.4853], ["Si", 0.8333, 0.8333, 0.4853], ["Si", 0.6667, 1.0, 0.4853], ["Si", 0.8333, 0.3333, 0.4853], ["Si", 0.0, 0.6667, 0.4853], ["Si", 0.0, 0.1667, 0.4853], ["C", 0.1667, 0.6667, 0.4716], ["C", 0.3333, 0.0, 0.4716], ["C", 0.1667, 0.1667, 0.4716], ["C", 0.3333, 0.5, 0.4716], ["C", 0.5, 0.8333, 0.4716], ["C", 0.5, 0.3333, 0.4716], ["C", 0.6667, 0.6667, 0.4716], ["C", 0.8333, 0.0, 0.4716], ["C", 0.6667, 0.1667, 0.4716], ["C", 0.8333, 0.5, 0.4716], ["C", 0.0, 0.8333, 0.4716], ["C", 0.0, 0.3333, 0.4716], ["Si", 0.1667, 0.6667, 0.4306], ["Si", 0.3333, 0.0, 0.4306], ["Si", 0.1667, 0.1667, 0.4306], ["Si", 0.3333, 0.5, 0.4306], ["Si", 0.5, 0.8333, 0.4306], ["Si", 0.5, 0.3333, 0.4306], ["Si", 0.6667, 0.6667, 0.4306], ["Si", 0.8333, 0.0, 0.4306], ["Si", 0.6667, 0.1667, 0.4306], ["Si", 0.8333, 0.5, 0.4306], ["Si", 0.0, 0.8333, 0.4306], ["Si", 0.0, 0.3333, 0.4306], ["C", 1.0, 0.5, 0.4171], ["C", 0.1667, 0.8333, 0.4171], ["C", 0.0, 0.0, 0.4171], ["C", 0.1667, 0.3333, 0.4171], ["C", 0.3333, 0.6667, 0.4171], ["C", 0.3333, 0.1667, 0.4171], ["C", 0.5, 0.5, 0.4171], ["C", 0.6667, 0.8333, 0.4171], ["C", 0.5, 1.0, 0.4171], ["C", 0.6667, 0.3333, 0.4171], ["C", 0.8333, 0.6667, 0.4171], ["C", 0.8333, 0.1667, 0.4171], ["Si", 1.0, 0.5, 0.376], ["Si", 0.1667, 0.8333, 0.376], ["Si", 0.0, 0.0, 0.376], ["Si", 0.1667, 0.3333, 0.376], ["Si", 0.3333, 0.6667, 0.376], ["Si", 0.3333, 0.1667, 0.376], ["Si", 0.5, 0.5, 0.376], ["Si", 0.6667, 0.8333, 0.376], ["Si", 0.5, 1.0, 0.376], ["Si", 0.6667, 0.3333, 0.376], ["Si", 0.8333, 0.6667, 0.376], ["Si", 0.8333, 0.1667, 0.376], ["C", 0.1667, 0.6667, 0.3623], ["C", 0.3333, 0.0, 0.3623], ["C", 0.1667, 0.1667, 0.3623], ["C", 0.3333, 0.5, 0.3623], ["C", 0.5, 0.8333, 0.3623], ["C", 0.5, 0.3333, 0.3623], ["C", 0.6667, 0.6667, 0.3623], ["C", 0.8333, 0.0, 0.3623], ["C", 0.6667, 0.1667, 0.3623], ["C", 0.8333, 0.5, 0.3623], ["C", 0.0, 0.8333, 0.3623], ["C", 0.0, 0.3333, 0.3623], ["H", 0.1667, 0.6667, 0.3391], ["H", 0.3333, 0.0, 0.3391], ["H", 0.1667, 0.1667, 0.3391], ["H", 0.3333, 0.5, 0.3391], ["H", 0.5, 0.8333, 0.3391], ["H", 0.5, 0.3333, 0.3391], ["H", 0.6667, 0.6667, 0.3391], ["H", 0.8333, 0.0, 0.3391], ["H", 0.6667, 0.1667, 0.3391], ["H", 0.8333, 0.5, 0.3391], ["H", 0.0, 0.8333, 0.3391], ["H", 0.0, 0.3333, 0.3391], ["Si", 0.9969, 0.4964, 0.001], ["Si", 0.1649, 0.8319, 0.9992], ["Si", 0.9948, 0.9961, 0.9989], ["Si", 0.1627, 0.3304, 0.0007], ["Si", 0.333, 0.6646, 0.0007], ["Si", 0.3303, 0.1615, 0.9993], ["Si", 0.4972, 0.498, 0.0013], ["Si", 0.6617, 0.829, 0.0013], ["Si", 0.4946, 0.9956, 0.9993], ["Si", 0.6641, 0.3311, 0.9996], ["Si", 0.8313, 0.6622, 0.9995], ["Si", 0.8309, 0.1637, 0.0015], ["C", 0.1651, 0.6642, 0.0128], ["C", 0.3302, 0.9975, 0.0139], ["C", 0.1637, 0.1634, 0.0125], ["C", 0.3301, 0.4964, 0.014], ["C", 0.4977, 0.8311, 0.0143], ["C", 0.4965, 0.331, 0.0132], ["C", 0.6656, 0.664, 0.0137], ["C", 0.8287, 0.996, 0.0136], ["C", 0.664, 0.1638, 0.0129], ["C", 0.8317, 0.4977, 0.0136], ["C", 0.997, 0.8305, 0.0127], ["C", 0.9972, 0.3305, 0.0149], ["Si", 0.1666, 0.6665, 0.0543], ["Si", 0.3326, 0.9997, 0.0544], ["Si", 0.1662, 0.1657, 0.0541], ["Si", 0.3326, 0.499, 0.0549], ["Si", 0.4996, 0.8333, 0.0548], ["Si", 0.4991, 0.3327, 0.0544], ["Si", 0.6668, 0.6662, 0.0547], ["Si", 0.8322, 0.999, 0.0547], ["Si", 0.666, 0.166, 0.0543], ["Si", 0.8331, 0.4996, 0.0545], ["Si", 0.9996, 0.833, 0.054], ["Si", 0.9994, 0.3328, 0.0552], ["C", 0.1667, 0.5, 0.0682], ["C", 0.3333, 0.8333, 0.0682], ["C", 0.1667, 1.0, 0.0682], ["C", 0.3333, 0.3333, 0.0682], ["C", 0.5, 0.6667, 0.0682], ["C", 0.5, 0.1667, 0.0682], ["C", 0.6667, 0.5, 0.0682], ["C", 0.8333, 0.8333, 0.0682], ["C", 0.6667, 1.0, 0.0682], ["C", 0.8333, 0.3333, 0.0682], ["C", 0.0, 0.6667, 0.0682], ["C", 0.0, 0.1667, 0.0682], ["Si", 0.1667, 0.5, 0.1092], ["Si", 0.3333, 0.8333, 0.1092], ["Si", 0.1667, 1.0, 0.1092], ["Si", 0.3333, 0.3333, 0.1092], ["Si", 0.5, 0.6667, 0.1092], ["Si", 0.5, 0.1667, 0.1092], ["Si", 0.6667, 0.5, 0.1092], ["Si", 0.8333, 0.8333, 0.1092], ["Si", 0.6667, 1.0, 0.1092], ["Si", 0.8333, 0.3333, 0.1092], ["Si", 0.0, 0.6667, 0.1092], ["Si", 0.0, 0.1667, 0.1092], ["C", 0.1667, 0.6667, 0.1229], ["C", 0.3333, 0.0, 0.1229], ["C", 0.1667, 0.1667, 0.1229], ["C", 0.3333, 0.5, 0.1229], ["C", 0.5, 0.8333, 0.1229], ["C", 0.5, 0.3333, 0.1229], ["C", 0.6667, 0.6667, 0.1229], ["C", 0.8333, 0.0, 0.1229], ["C", 0.6667, 0.1667, 0.1229], ["C", 0.8333, 0.5, 0.1229], ["C", 0.0, 0.8333, 0.1229], ["C", 0.0, 0.3333, 0.1229], ["Si", 0.1667, 0.6667, 0.1639], ["Si", 0.3333, 0.0, 0.1639], ["Si", 0.1667, 0.1667, 0.1639], ["Si", 0.3333, 0.5, 0.1639], ["Si", 0.5, 0.8333, 0.1639], ["Si", 0.5, 0.3333, 0.1639], ["Si", 0.6667, 0.6667, 0.1639], ["Si", 0.8333, 0.0, 0.1639], ["Si", 0.6667, 0.1667, 0.1639], ["Si", 0.8333, 0.5, 0.1639], ["Si", 0.0, 0.8333, 0.1639], ["Si", 0.0, 0.3333, 0.1639], ["C", 1.0, 0.5, 0.1774], ["C", 0.1667, 0.8333, 0.1774], ["C", 0.0, 0.0, 0.1774], ["C", 0.1667, 0.3333, 0.1774], ["C", 0.3333, 0.6667, 0.1774], ["C", 0.3333, 0.1667, 0.1774], ["C", 0.5, 0.5, 0.1774], ["C", 0.6667, 0.8333, 0.1774], ["C", 0.5, 1.0, 0.1774], ["C", 0.6667, 0.3333, 0.1774], ["C", 0.8333, 0.6667, 0.1774], ["C", 0.8333, 0.1667, 0.1774], ["Si", 1.0, 0.5, 0.2185], ["Si", 0.1667, 0.8333, 0.2185], ["Si", 0.0, 0.0, 0.2185], ["Si", 0.1667, 0.3333, 0.2185], ["Si", 0.3333, 0.6667, 0.2185], ["Si", 0.3333, 0.1667, 0.2185], ["Si", 0.5, 0.5, 0.2185], ["Si", 0.6667, 0.8333, 0.2185], ["Si", 0.5, 1.0, 0.2185], ["Si", 0.6667, 0.3333, 0.2185], ["Si", 0.8333, 0.6667, 0.2185], ["Si", 0.8333, 0.1667, 0.2185], ["C", 0.1667, 0.6667, 0.2322], ["C", 0.3333, 0.0, 0.2322], ["C", 0.1667, 0.1667, 0.2322], ["C", 0.3333, 0.5, 0.2322], ["C", 0.5, 0.8333, 0.2322], ["C", 0.5, 0.3333, 0.2322], ["C", 0.6667, 0.6667, 0.2322], ["C", 0.8333, 0.0, 0.2322], ["C", 0.6667, 0.1667, 0.2322], ["C", 0.8333, 0.5, 0.2322], ["C", 0.0, 0.8333, 0.2322], ["C", 0.0, 0.3333, 0.2322], ["H", 0.1667, 0.6667, 0.2554], ["H", 0.3333, 0.0, 0.2554], ["H", 0.1667, 0.1667, 0.2554], ["H", 0.3333, 0.5, 0.2554], ["H", 0.5, 0.8333, 0.2554], ["H", 0.5, 0.3333, 0.2554], ["H", 0.6667, 0.6667, 0.2554], ["H", 0.8333, 0.0, 0.2554], ["H", 0.6667, 0.1667, 0.2554], ["H", 0.8333, 0.5, 0.2554], ["H", 0.0, 0.8333, 0.2554], ["H", 0.0, 0.3333, 0.2554], ["O", 0.5378, 0.8934, 0.8575], ["O", 0.5199, 0.5865, 0.8604], ["Si", 0.7236, 0.1104, 0.7953], ["Zr", 0.6568, 0.3628, 0.7613], ["O", 0.3186, 0.8653, 0.6838], ["Si", 0.0074, 0.8885, 0.7926], ["O", 0.1425, 0.3346, 0.965], ["O", 0.1914, 0.9394, 0.9006], ["O", 0.2189, 0.6354, 0.7296], ["O", 0.3044, 0.6602, 0.8415], ["O", 0.2542, 0.2164, 0.7357], ["Zr", 0.3623, 0.8553, 0.7254], ["O", 0.6471, 0.2409, 0.7305], ["O", 0.6708, 0.3516, 0.6309], ["O", 0.8219, 0.3291, 0.6734], ["O", 0.8569, 0.1755, 0.9651], ["O", 0.1848, 0.3443, 0.6288], ["O", 0.3291, 0.1557, 0.6298], ["O", 0.4808, 0.9837, 0.9647], ["Zr", 0.6768, 0.8265, 0.7676], ["O", 0.3532, 0.9832, 0.8253], ["O", 0.4902, 0.1466, 0.9164], ["O", 0.9923, 0.472, 0.9652], ["O", 0.0251, 0.7454, 0.7875], ["O", 0.8102, 0.7844, 0.9185], ["Si", 0.8322, 0.8298, 0.6433], ["O", 0.3438, 0.2242, 0.8402], ["Si", 0.9558, 0.5829, 0.7747], ["Zr", 0.6869, 0.6754, 0.8316], ["Zr", 0.9927, 0.8742, 0.8893], ["O", 0.0087, 0.6929, 0.6905], ["O", 0.8696, 0.7814, 0.8542], ["O", 0.8258, 0.8118, 0.6776], ["Si", 0.3618, 0.3914, 0.7355], ["O", 0.9742, 0.9934, 0.9642], ["O", 0.303, 0.9908, 0.7401], ["O", 0.9789, 0.0428, 0.9015], ["Zr", 0.1242, 0.6776, 0.6593], ["Zr", 0.7756, 0.3566, 0.8349], ["O", 0.9564, 0.6644, 0.9125], ["O", 0.0342, 0.2705, 0.6769], ["O", 0.3376, 0.1608, 0.9635], ["Zr", 0.4094, 0.6983, 0.8809], ["O", 0.694, 0.4833, 0.6839], ["Si", 0.6797, 0.3454, 0.6661], ["Si", 0.8086, 0.637, 0.9294], ["O", 0.5043, 0.6668, 0.917], ["O", 0.0788, 0.5345, 0.777], ["Zr", 0.3211, 0.9535, 0.9345], ["O", 0.2717, 0.458, 0.755], ["Si", 0.2899, 0.0895, 0.8186], ["Zr", 0.4927, 0.3729, 0.8659], ["O", 0.3383, 0.4358, 0.7025], ["O", 0.3283, 0.6561, 0.6299], ["Zr", 0.0114, 0.5123, 0.8997], ["Zr", 0.383, 0.0365, 0.6543], ["Si", 0.2365, 0.5899, 0.7628], ["O", 0.5704, 0.6712, 0.7956], ["Zr", 0.4097, 0.8332, 0.8196], ["O", 0.721, 0.0514, 0.9098], ["Si", 0.8698, 0.2082, 0.6646], ["O", 0.6783, 0.4912, 0.916], ["O", 0.7693, 0.0727, 0.6858], ["O", 0.3337, 0.1542, 0.7852], ["O", 0.5069, 0.0051, 0.6289], ["O", 0.824, 0.4663, 0.7945], ["O", 0.8242, 0.6491, 0.9642], ["O", 0.6449, 0.8091, 0.9645], ["O", 0.9749, 0.3288, 0.9188], ["O", 0.0706, 0.9829, 0.7628], ["O", 0.5167, 0.4297, 0.7478], ["Si", 0.4957, 0.6629, 0.9508], ["O", 0.6566, 0.336, 0.9649], ["O", 0.4919, 0.509, 0.63], ["O", 0.9445, 0.3106, 0.7311], ["O", 0.8581, 0.5513, 0.7451], ["O", 0.8456, 0.1723, 0.6306], ["O", 0.1128, 0.9866, 0.8187], ["O", 0.169, 0.8328, 0.9641], ["O", 0.566, 0.9138, 0.7337], ["O", 0.6139, 0.9403, 0.8019], ["O", 0.5334, 0.2, 0.6765], ["O", 0.6131, 0.2483, 0.8639], ["O", 0.6356, 0.1979, 0.7883], ["O", 0.8413, 0.8445, 0.7971], ["Zr", 0.1207, 0.409, 0.7092], ["Zr", 0.7508, 0.1324, 0.7256], ["O", 0.6905, 0.8316, 0.6298], ["O", 0.8386, 0.6904, 0.6292], ["O", 0.0082, 0.5276, 0.6298], ["O", 0.7984, 0.079, 0.7667], ["O", 0.212, 0.5962, 0.8982], ["Zr", 0.8387, 0.9854, 0.9323], ["Si", 0.9964, 0.3299, 0.9528], ["Si", 0.241, 0.0848, 0.7555], ["O", 0.4967, 0.515, 0.9644], ["O", 0.9365, 0.4709, 0.8602], ["O", 0.1974, 0.5555, 0.6771], ["O", 0.6646, 0.4798, 0.8338], ["O", 0.9759, 0.975, 0.6303], ["Zr", 0.5003, 0.318, 0.9367], ["O", 0.4107, 0.8724, 0.906], ["O", 0.7444, 0.7487, 0.737], ["O", 0.3964, 0.3399, 0.9024], ["Zr", 0.5741, 0.0558, 0.8876], ["Zr", 0.3278, 0.4914, 0.6531], ["Zr", 0.8206, 0.6655, 0.7052], ["O", 0.1902, 0.8476, 0.6301], ["O", 0.3563, 0.7422, 0.776], ["O", 0.8209, 0.2001, 0.8226], ["O", 0.356, 0.6616, 0.9653]]}, "definitions": "The barrier for holes is the channel's valence edge less the insulator's, and that for electrons is the insulator's conduction edge less the channel's. By our own rule, the glass's valence edge passes over one filled level for every 20 anions, which in oxides usually puts it 0.2 to 0.7 eV under the highest, and with nitrogen can put it further. Its conduction edge passes over up to as many empty levels that are spread over fewer than ten atoms.", "run_times": ["r²SCAN and HSE06 on the channel's crystal (8 atoms): 8 s on 16 vCPUs (Intel Xeon).", "melt, quench and vibrations of the glass with PET-MAD, 6 runs (105 atoms): 1,181 to 1,304 s each on 4 vCPUs (Intel Xeon).", "r²SCAN relaxation of the glass in the DFT code, 6 runs (105 atoms): 92 to 478 s each on 16 vCPUs (AMD EPYC, Intel Xeon).", "levels of the glass in the DFT code, once with HSE06 and twice with dielectric-dependent PBE0, 6 runs (105 atoms): 206 to 408 s each on 16 vCPUs (AMD EPYC, Intel Xeon).", "melt and quench of the insulator on the channel with PET-MAD, 10 runs (279 atoms): 1,068 to 6,969 s each on 16 vCPUs (AMD EPYC).", "r²SCAN relaxation of the stack in the DFT code, 10 runs (375 atoms): 215 to 533 s each on 16 vCPUs (AMD EPYC, Intel Xeon)."]}